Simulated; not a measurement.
{"series": "Permittivity and gap: perovskite SrTiO₃ with 1 Hf for Ti in 4 formula units, as a (001) film clamped to the lattice of an electrode", "what_changes": "the electrode", "about": "These values are gathered from the members' own records, and the series may have further members that aren't given here. A pair of members is compared in the methods that have both. The methods disagree on it if two put it in opposite orders, each by more than any stated margin, and it's otherwise too close to tell if one is within that margin. Signs are counted likewise. A percentage is null where the mean size is within the margin. Agreement between methods doesn't show that they're right.", "quantities": [{"quantity": "1000 over the static permittivity normal to the film", "methods_and_checks": ["DFT in VASP at 0 K, in small ordered cells, from structures that the learned potential PET-MAD proposed. Each functional has its own relaxations. A ferroelectric cell's permittivity is that of one frozen domain. So a dopant or strain that makes it more polar can lower it here, and yet raise it at room temperature, by bringing the Curie point nearer. No such permittivity has a check against measurements. Of the checks against measurements that bear on such cells, r²SCAN+rVV10 passed 2 and missed 4, as the members' records say. It missed the check of changes with doping and alloying. A doped cell is one arrangement in one shape of cell, either of which can decide the sign of a change. Undoped SrTiO₃ is slightly ferroelectric here in r²SCAN+rVV10 and PBEsol, but not in the LDA, so a change that undoes this can raise its permittivity. The real crystal isn't polar even when cold, because of its ions' quantum motion, which is left out here."], "members": [{"member": "LaNiO₃", "note": "By formal charges, its ions' shifts give a polarisation in µC/cm² of 14.5 in r²SCAN+rVV10, 15.5 in PBEsol and 13.9 in the LDA. Its own record lists a doubt.", "r²SCAN+rVV10": 25.0, "LDA": 25.3}, {"member": "SrMoO₃", "note": "By formal charges, its ions' shifts give a polarisation in µC/cm² of 13.8 in r²SCAN+rVV10, 16 in PBEsol and 13.5 in the LDA. Its own record lists a doubt.", "r²SCAN+rVV10": 18.9, "LDA": 15.9}, {"member": "SrRuO₃", "note": "By formal charges, its ions' shifts give a polarisation in µC/cm² of 9.4 in r²SCAN+rVV10, 10.4 in PBEsol and 8.4 in the LDA. Its own record lists a doubt.", "r²SCAN+rVV10": 23.3, "LDA": 20.7}, {"member": "SrVO₃", "note": "By formal charges, its ions' shifts give a polarisation in µC/cm² of 13.6 in r²SCAN+rVV10, 14.4 in PBEsol and 12.7 in the LDA. Its own record lists a doubt.", "r²SCAN+rVV10": 25.1, "LDA": 25.2}], "agreement": {"margin": 0.4, "all methods": {"on_each_member's_sign": {"agree": 4, "disagree": 0}, "on_each_pair's_order": {"agree": 5, "disagree": 0, "too_close_to_tell": 1}}, "LDA against r²SCAN+rVV10": {"on_each_member's_sign": {"agree": 4, "disagree": 0}, "on_each_pair's_order": {"agree": 5, "disagree": 0, "too_close_to_tell": 1}, "mean_difference": -1.3, "mean_absolute_difference_as_percent_of_the_mean_size": 6.5, "mean_absolute_difference_in_changes_between_members_as_percent_of_their_mean_size": 62.1}}}, {"quantity": "1000 over the mean static permittivity", "methods_and_checks": ["DFT in VASP at 0 K, in small ordered cells, from structures that the learned potential PET-MAD proposed. Each functional has its own relaxations. A ferroelectric cell's permittivity is that of one frozen domain. So a dopant or strain that makes it more polar can lower it here, and yet raise it at room temperature, by bringing the Curie point nearer. No such permittivity has a check against measurements. Of the checks against measurements that bear on such cells, r²SCAN+rVV10 passed 2 and missed 4, as the members' records say. It missed the check of changes with doping and alloying. A doped cell is one arrangement in one shape of cell, either of which can decide the sign of a change. Undoped SrTiO₃ is slightly ferroelectric here in r²SCAN+rVV10 and PBEsol, but not in the LDA, so a change that undoes this can raise its permittivity. The real crystal isn't polar even when cold, because of its ions' quantum motion, which is left out here."], "members": [{"member": "LaNiO₃", "note": "By formal charges, its ions' shifts give a polarisation in µC/cm² of 14.5 in r²SCAN+rVV10, 15.5 in PBEsol and 13.9 in the LDA. Its own record lists a doubt.", "r²SCAN+rVV10": 20.7, "LDA": 22.0}, {"member": "SrMoO₃", "note": "By formal charges, its ions' shifts give a polarisation in µC/cm² of 13.8 in r²SCAN+rVV10, 16 in PBEsol and 13.5 in the LDA. Its own record lists a doubt.", "r²SCAN+rVV10": 14.1, "LDA": 11.9}, {"member": "SrRuO₃", "note": "By formal charges, its ions' shifts give a polarisation in µC/cm² of 9.4 in r²SCAN+rVV10, 10.4 in PBEsol and 8.4 in the LDA. Its own record lists a doubt.", "r²SCAN+rVV10": 3.3, "LDA": 6.7}, {"member": "SrVO₃", "note": "By formal charges, its ions' shifts give a polarisation in µC/cm² of 13.6 in r²SCAN+rVV10, 14.4 in PBEsol and 12.7 in the LDA. Its own record lists a doubt.", "r²SCAN+rVV10": 19.4, "LDA": 20.3}], "agreement": {"margin": 0.4, "all methods": {"on_each_member's_sign": {"agree": 4, "disagree": 0}, "on_each_pair's_order": {"agree": 6, "disagree": 0}}, "LDA against r²SCAN+rVV10": {"on_each_member's_sign": {"agree": 4, "disagree": 0}, "on_each_pair's_order": {"agree": 6, "disagree": 0}, "mean_difference": 0.85, "mean_absolute_difference_as_percent_of_the_mean_size": 13.6, "mean_absolute_difference_in_changes_between_members_as_percent_of_their_mean_size": 29.9}}}, {"quantity": "the permittivity between fields of ±1 MV/cm normal to the film", "methods_and_checks": ["DFT in VASP at 0 K, in small ordered cells, from structures that the learned potential PET-MAD proposed. Each functional has its own relaxations. Of the checks against measurements that bear on such cells, r²SCAN+rVV10 passed none and missed 1, as the members' records say. A doped cell is one arrangement in one shape of cell, either of which can decide the sign of a change."], "members": [{"member": "LaNiO₃", "note": "Its own record lists a doubt.", "r²SCAN+rVV10": 39.9, "LDA": 39.6}, {"member": "SrMoO₃", "note": "The field switches it in r²SCAN+rVV10 and the LDA. Its own record lists a doubt.", "r²SCAN+rVV10": 185.0, "LDA": 189.0}, {"member": "SrRuO₃", "note": "Its own record lists a doubt.", "r²SCAN+rVV10": 44.0, "LDA": 52.6}, {"member": "SrVO₃", "note": "Its own record lists a doubt.", "r²SCAN+rVV10": 39.7, "LDA": 39.7}], "agreement": {"margin": 1.6, "all methods": {"on_each_member's_sign": {"agree": 4, "disagree": 0}, "on_each_pair's_order": {"agree": 5, "disagree": 0, "too_close_to_tell": 1}}, "LDA against r²SCAN+rVV10": {"on_each_member's_sign": {"agree": 4, "disagree": 0}, "on_each_pair's_order": {"agree": 5, "disagree": 0, "too_close_to_tell": 1}, "mean_difference": 3.08, "mean_absolute_difference_as_percent_of_the_mean_size": 4.2, "mean_absolute_difference_in_changes_between_members_as_percent_of_their_mean_size": 7.0}}}, {"quantity": "the gap, in eV", "methods_and_checks": ["DFT in VASP at 0 K, in small ordered cells, from structures that the learned potential PET-MAD proposed. Each functional has its own relaxations, but for the hybrids and any G₀W₀, which are on the r²SCAN+rVV10 structures. Of the checks against measurements that bear on such cells, HSE06 passed 1 and missed none, as the members' records say. A doped cell is one arrangement in one shape of cell, either of which can decide the sign of a change."], "members": [{"member": "LaNiO₃", "note": "Its own record lists a doubt.", "r²SCAN+rVV10": 2.67, "LDA": 2.21, "HSE06": 3.83, "dielectric-dependent hybrid": 3.93}, {"member": "SrMoO₃", "note": "Its own record lists a doubt.", "r²SCAN+rVV10": 2.76, "LDA": 2.3, "HSE06": 3.9, "dielectric-dependent hybrid": 4.02}, {"member": "SrRuO₃", "note": "Its own record lists a doubt.", "r²SCAN+rVV10": 2.46, "LDA": 2.1, "HSE06": 3.6, "dielectric-dependent hybrid": 3.68}, {"member": "SrVO₃", "note": "Its own record lists a doubt.", "r²SCAN+rVV10": 2.63, "LDA": 2.2, "HSE06": 3.79, "dielectric-dependent hybrid": 3.88}], "agreement": {"margin": 0.02, "all methods": {"on_each_member's_sign": {"agree": 4, "disagree": 0}, "on_each_pair's_order": {"agree": 5, "disagree": 0, "too_close_to_tell": 1}}, "LDA against r²SCAN+rVV10": {"on_each_member's_sign": {"agree": 4, "disagree": 0}, "on_each_pair's_order": {"agree": 5, "disagree": 0, "too_close_to_tell": 1}, "mean_difference": -0.427, "mean_absolute_difference_as_percent_of_the_mean_size": 16.3, "mean_absolute_difference_in_changes_between_members_as_percent_of_their_mean_size": 35.1}, "HSE06 against r²SCAN+rVV10": {"on_each_member's_sign": {"agree": 4, "disagree": 0}, "on_each_pair's_order": {"agree": 6, "disagree": 0}, "mean_difference": 1.15, "mean_absolute_difference_as_percent_of_the_mean_size": 43.7, "mean_absolute_difference_in_changes_between_members_as_percent_of_their_mean_size": 8.5}, "dielectric-dependent hybrid against r²SCAN+rVV10": {"on_each_member's_sign": {"agree": 4, "disagree": 0}, "on_each_pair's_order": {"agree": 6, "disagree": 0}, "mean_difference": 1.25, "mean_absolute_difference_as_percent_of_the_mean_size": 47.4, "mean_absolute_difference_in_changes_between_members_as_percent_of_their_mean_size": 13.8}}}]}